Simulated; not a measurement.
{"property": "migration barrier of a dopant or an impurity", "host": "SrTiO3", "host_structure": "tetragonal", "guest": "C", "defect": "interstitial C", "charge": 4, "unpaired_electrons": 0, "choice_of_charge": "A rough first look in r²SCAN tried the charges +4, +2, 0 and −2. This one was taken as the lowest of those over part of the gap. It needn't be the stable one at a given Fermi level.", "definition": "The highest point of the lowest path that was found on which the guest can travel without end in at least one direction, counted from the defect's lowest form (a form is a relaxed local minimum), at a fixed charge and spin. As for diffusion in equilibrium, the path needn't pass through that form, though a guest that starts there has to get out of it first. The guest may take a host atom's site while that atom stays beside it (within 3.3 Å for the lowest form, unless the path has a lower one, and about 4.7 Å on the way, or 0.3 Å more in the larger cell). It leaves out the energy to form the defect, and any trapping at others.", "method": "Plane-wave PAW DFT in our DFT code, on the host's r²SCAN lattice, with the supercell fixed and all atoms free. Forms were relaxed from many starts and joined by climbing-image elastic bands, in r²SCAN at 420 eV, in 80 sites with one mean-value k-point. The search then went on from its low forms and hops in 270 sites with one mean-value k-point. In all it took 158 relaxations and 123 bands in r²SCAN. r²SCAN's barrier is from single points on the deciding structures, at 520 eV with 2×2×2 k-points. HSE06's adds to each of those the change from r²SCAN to HSE06 in the 80-site cell, where both relaxed the forms and the bands. HSE06 had no search of its own. The barrier has no spin polarisation. Single points at 420 eV, with the searches' k-points, then tested the lowest form and the highest saddle against r²SCAN's triplet and, if that lay under 2.5 eV above, against a start with opposite spins. Warnings about magnetism can come from those. A charged cell has a uniform background, and no correction, which would nearly cancel in a barrier. There is no zero-point, thermal, spin–orbit or added dispersion term.", "known_errors": "Against measured barriers of interstitials, r²SCAN missed 13 in covalent semiconductors, mostly silicon, by 0.11 eV on average (at worst 0.75 too low); 5 of H, Li and He in TiO₂, SnO₂ and In₂O₃ by 0.42 eV on average (at worst 1.15 too low); and 10 loosely measured ones, most in nitrides, by 0.43 eV on average (at worst 1.15 too low). HSE06 did about as well. None was of a halogen or in HfO₂, ZrO₂ or Al₂O₃, and a measured barrier can include trapping or be along a harder direction. The search can miss a lower form or path. A second one, with other random starts and twice the effort, moved 3 of 97 barriers by over 0.1 eV. VASP, on the same structures, came within 0.02 eV of 18 r²SCAN barriers of closed-shell defects in hosts with a gap, on average, and 0.11 at worst.", "migration_barrier_eV": {"r2SCAN": 2.12, "HSE06": 2.17}, "r2SCAN_barrier_is_for_travel": "in all three dimensions", "directions": {"about": "These are r²SCAN's as relaxed, and those by extent count from form A. Directions and planes are in the conventional cell, and stand for their equivalents, which together may span more dimensions than one path does. All but the lowest had a lighter search, and so are upper bounds.", "r2SCAN_barriers_by_extent_of_travel_eV": {"in all three dimensions": 2.12}}, "path": {"about": "Structures and energies here are r²SCAN's as relaxed, before the final single points, and energies count from form A. A letter stands for all of a form's copies by symmetry, and a hop may be taken either way. Up to five of the lowest forms are listed, with those on the path. Other atoms than those named may lie well off their sites.", "forms": {"A": {"r2SCAN_energy_eV": 0.0, "is": "C 1.0 Å from a site of O. Nearest to the guest are 3 O at 1.28 to 1.29 Å."}, "B": {"r2SCAN_energy_eV": 0.0, "is": "C between the sites. Nearest to the guest are 3 O at 1.28 to 1.29 Å."}, "C": {"r2SCAN_energy_eV": 0.01, "is": "C between the sites. Nearest to the guest are 3 O at 1.28 to 1.29 Å."}, "D": {"r2SCAN_energy_eV": 0.03, "is": "C between the sites. Nearest to the guest are 3 O at 1.28 Å."}, "E": {"r2SCAN_energy_eV": 1.5, "is": "C 0.7 Å from a site of O. Nearest to the guest are 3 O at 1.27 to 1.29 Å."}, "F": {"r2SCAN_energy_eV": 1.53, "is": "C between the sites. Nearest to the guest are 3 O at 1.28 to 1.29 Å and 1 Ti at 2.08 Å."}, "G": {"r2SCAN_energy_eV": 1.53, "is": "C between the sites. Nearest to the guest are 3 O at 1.28 to 1.29 Å and 1 Ti at 2.08 Å."}}, "hops": [{"hop": 1, "between": ["F", "A"], "largest_moves": "C by 1.2 Å", "r2SCAN_energies_along_it_eV": [1.53, 1.55, 1.69, 2.11, 1.61, 0.71, 0.03, 0.02]}, {"hop": 2, "between": ["F", "G"], "largest_moves": "O by 0.9 Å, O by 0.9 Å, C by 0.8 Å, O by 0.8 Å, O by 0.8 Å and O by 0.8 Å", "r2SCAN_energies_along_it_eV": [1.53, 1.57, 1.66, 1.58, 1.54]}, {"hop": 3, "between": ["D", "G"], "largest_moves": "C by 1.1 Å", "r2SCAN_energies_along_it_eV": [0.03, 0.08, 0.56, 1.59, 2.12, 1.6, 1.54], "is_the_highest": true}], "a_sequence_of_hops_that_repeats": [1, 2, 3, 3, 2, 1], "at_the_highest_saddle": "Nearest to the guest are 3 O at 1.31 to 1.34 Å and 1 O at 1.96 Å."}, "r2SCAN_as_relaxed_by_sites_in_the_supercell_eV": {"80": 2.38, "270": 2.12, "80, for the larger cell's form and saddle": 2.36}, "structures": {"about": "The cells are the host's r²SCAN ones. The atoms are those within 4.5 Å of the guest, in Å from it, as r²SCAN relaxed them. The saddle needn't lie beside the lowest form.", "space_group": "I4/mcm (140)", "conventional_cell_ang": [[5.518, 0.0, 0.0], [0.0, 5.518, 0.0], [0.0, 0.0, 7.827]], "supercell_ang": [[-16.554, 0.0, 0.0], [0.0, 16.554, 0.0], [8.277, -8.277, -11.741]], "lowest_form": ["C 0.00 0.00 0.00", "O -1.22 -0.37 0.00", "O 0.36 1.23 -0.01", "O 0.91 -0.91 0.01", "Ti 2.48 0.64 0.03", "Ti -0.64 -2.49 0.02", "Sr -0.69 0.66 -2.40", "Sr -0.68 0.67 2.41", "O -0.61 -2.13 -1.93", "O 2.15 0.59 -1.92", "O 2.18 0.63 1.90", "O -0.62 -2.19 1.90", "O -2.21 2.21 -0.02", "Ti -0.76 3.42 0.02", "Ti -3.47 0.69 0.02", "Sr 2.20 -2.23 -2.03", "Sr 2.20 -2.23 2.07", "O 0.63 -3.74 -0.03", "O -0.54 3.24 1.92", "O 3.76 -0.61 0.00", "O -3.24 0.57 1.93", "O -3.24 0.54 -1.95", "O -0.54 3.26 -1.95", "O 3.34 2.20 -0.03", "O -2.18 -3.37 -0.03", "O 0.77 -0.77 3.89", "O 0.76 -0.76 -3.94", "Ti 2.17 0.57 -3.89"], "highest_saddle": ["C 0.00 0.00 0.00", "O 1.24 -0.08 0.41", "O -0.32 0.98 -0.83", "O -0.43 -1.19 -0.46", "O -0.61 0.66 1.75", "Ti 1.13 -0.48 -1.78", "Sr -2.46 -0.57 0.66", "Ti 0.78 -0.47 2.62", "Sr 0.90 2.54 0.67", "O 2.32 0.83 -1.89", "O -0.54 -1.93 2.39", "O 2.07 -1.98 -1.69", "O -2.22 2.49 0.50", "Sr 0.78 -3.30 0.60", "O 0.38 -0.51 -3.39", "Ti -2.14 2.39 -1.37", "O 2.07 1.04 2.68", "O -3.26 0.85 -1.43", "O 2.18 -1.74 2.53", "Sr 3.70 -0.48 0.58", "O -2.12 -3.27 0.50", "Ti -2.06 2.33 2.48", "O -0.65 3.72 -1.40", "Sr -2.15 -0.46 -3.42", "O 3.43 2.19 0.47", "O -3.37 -1.88 -1.46", "Ti -2.12 -3.35 -1.40", "Sr 0.80 2.38 -3.43", "O -3.42 0.93 2.48", "O -1.78 2.14 -3.35", "O -0.53 3.58 2.45", "O 2.10 3.59 -1.48", "O 0.51 -0.36 4.39"]}, "warnings_in_any_run_including_those_set_aside": {"cutoff_below_recommended": "The cutoff of 420 eV is below the recommended 500 eV.", "lost_moment": "An atom or the cell lost its initial magnetic moment.", "neb_end_point": "The last end point has a residual force of 0.0822 eV/Å, so the barrier from this end point is underestimated.", "changed_orbitals": "An atom's p, d or f electrons moved to other orbitals or atoms between two SCF runs."}, "run_times": ["a first look at one charge, with several r²SCAN relaxations side by side, in our DFT code (81 atoms): 369 s on 16 vCPUs (AMD EPYC).", "a stretch of the search, which is many r²SCAN relaxations and elastic bands, in our DFT code, 7 runs (81 to 271 atoms): 1,194 to 6,604 s each on 16 vCPUs (AMD EPYC).", "r²SCAN single point, in our DFT code, 2 runs (81 atoms): 20 s each on 16 vCPUs (AMD EPYC).", "r²SCAN single point, at the higher cutoff and on the finer mesh, in our DFT code, 7 runs (271 atoms): 346 to 421 s each on 16 vCPUs (AMD EPYC).", "relaxations in r²SCAN and then in HSE06, in our DFT code, 2 runs (81 atoms): 78 to 83 s each on 16 vCPUs (AMD EPYC).", "elastic bands in r²SCAN and then in HSE06, with their ends' relaxations, in our DFT code, 5 runs (81 atoms): 378 to 419 s each on 16 vCPUs (AMD EPYC).", "HSE06 single point, in our DFT code (81 atoms): 52 s on 16 vCPUs (AMD EPYC).", "r²SCAN single points that test a closed shell against spin-polarised states, in our DFT code, 3 runs (81 to 271 atoms): 49 to 447 s each on 16 vCPUs (AMD EPYC)."]}